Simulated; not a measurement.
{"formula": "Ho6Co2Al", "space_group": "Immm", "property": "magnetic moments under pressure", "method": {"name": "r²SCAN, from cells of slightly less and more volume with the shape and atoms relaxed, at 0 K", "program": "our DFT code", "known_error": "In our tests of r²SCAN on three strongly magnetic metals, the net moment's fall with pressure was within 12% of the measured one in two of them, but three times too small in YFe₂, and in 29 crystals whose d ln m/d ln V was 1 or more, another meta-GGA found no magnetic order in half, and typically differed by a factor of two in the rest; none of those tests used our PAW files with 4f in the core."}, "notes": ["The remaining notes are on the crystal's structure and ground state.", "Ho is calculated as trivalent, with its 4f electrons held in the core, so their moment and levels are left out. Its PAW file is pslibrary's, regenerated with an added f projector that was set by agreement with VASP.", "r²SCAN puts the magnetic metals Cr, Fe and Co too low in energy beside many of their compounds, so one that has been made can seem unstable, most of all where that element is among its competing phases."], "caution": "The crystal's structure or ground state is in some doubt; see the notes after the results.", "values": {"log_moment_slope_with_log_volume": null, "hydrostatic_bulk_modulus_GPa": 56.6}, "structure": {"cell": {"a": 9.165, "b": 9.508, "c": 9.811}, "sites": [["Ho", "8l", 0, 0.3017, 0.2381], ["Ho", "8m", 0.1878, 0, 0.1743], ["Ho", "8n", 0.2827, 0.3186, 0], ["Co", "4g", 0, 0.1694, 0], ["Co", "4i", 0, 0, 0.3871], ["Al", "2b", 0, 0.5, 0.5], ["Al", "2d", 0.5, 0, 0.5]], "relaxed_in": "r²SCAN", "starting_structure": "a calculated one from the Open Quantum Materials Database"}, "ground_state": {"method": "r²SCAN", "program": "our DFT code", "energy_above_hull_meV_per_atom": 7, "magnetic_order_without_4f_moments": "antiferromagnetic"}, "notes_on_the_results": {"notes": ["With 2% less and more volume (steps of 0.02 in ln V), and the shape and atoms relaxed, in the same magnetic order, the pressure changes by +1.18 and −1.09 GPa, which is a bulk modulus of 56.6 GPa. Each 1% of volume changes a by 0.27%, b by 0.39% and c by 0.35%.", "The remaining notes are on the crystal's structure and ground state.", "DFT often gives a metal weak moments, outside its 4f shells, that the real one lacks, so this one's may not be real."]}, "run_times": {"this_property": ["Our DFT code, r²SCAN relaxation in a fixed cell, 8 runs (36 atoms, 120 k-points, spin-polarised): from 5.2 min (2 steps) to 14 min (4 steps) on 16 vCPUs (Intel Xeon), summing to 83 min."]}}